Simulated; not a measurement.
{"formula": "MgAs2Se4", "space_group": "R-3m", "property": "large polarons", "method": {"name": "r²SCAN+rVV10, by Fröhlich's model and Feynman's solution of it, from the band masses, the Born charges and the vibrations at Γ, with the response to a field in r²SCAN", "program": "dft", "known_error": "In our tests on six simple semiconductors and halides, the electrons' coupling lay within 20% of the value that follows from measurements in five (listed by Devreese, arXiv:cond-mat/0004497) and was half of it in CuCl (whose measured phonon we took from memory), and holes, edges of d or f bands and compounds of Pb, Bi or Po weren't tested."}, "notes": ["Spin–orbit coupling is left out. Where an edge is made of the levels of As or Se, other than s levels, it can change that carrier's mass severalfold, and the other values change with the mass.", "Masses are in electron masses, at the polar phonons' energy from each band edge, and α is the Fröhlich coupling. The model leaves out short-range forces, which can trap a carrier whatever its α.", "Here k is in the reciprocal vectors of the cell that is given."], "caution": "Some of these results are doubtful; see the notes after them.", "values": {"electron_frohlich_coupling": 0.617, "electron_polaron_binding_meV": 14, "electron_polaron_mass_m_e": 0.19, "hole_frohlich_coupling": 1.64, "hole_polaron_binding_meV": 40, "hole_polaron_mass_m_e": 1.8, "mean_longitudinal_polar_phonon_meV": 24}, "structure": {"cell": {"a": 3.814, "c": 37.584}, "sites": [["Mg", "3a", 0, 0, 0], ["As", "6c", 0, 0, 0.4227], ["Se", "6c", 0, 0, 0.1267], ["Se", "6c", 0, 0, 0.2917]], "relaxed_in": "r²SCAN+rVV10", "starting_structure": "a calculated one from the Alexandria database"}, "ground_state": {"method": "r²SCAN+rVV10", "program": "dft", "energy_above_hull_meV_per_atom": 52, "magnetic_order": "none"}, "notes_on_the_results": {"notes": ["ε∞ is 15.56 and ε₀ is 121, and 1/ε∞ − 1/ε₀, as a mean over directions, is 0.0547. The longitudinal polar modes that screen most lie between 13 and 36 meV.", "Electrons, at Γ: the conductivity mass is 0.17, and α uses ⟨√m⟩² = 0.20. Summed over the polar modes, α is 0.62, and with a mean phonon of 23 meV the length √(ħ/2mω) is 28.4 Å. The polaron is bound by 14.4 meV, and its mass is 0.19. With the band's anisotropy, the coupling is taken to add to the polaron's mass as α = 0.74 would in a round band. By direction and band, the masses run from about 0.12 to 0.97 or more, so one mass stands for them only roughly.", "Holes, at a point near k = (0.02, 0.06, 0.03): the conductivity mass is 1.2, and α uses ⟨√m⟩² = 1.5. Summed over the polar modes, α is 1.64, and with a mean phonon of 24 meV the length √(ħ/2mω) is 10.4 Å. The polaron is bound by 39.7 meV, and its mass is 1.8. With the band's anisotropy, the coupling is taken to add to the polaron's mass as α = 2.07 would in a round band. By direction and band, the masses run from about 0.56 to 3.9 or more, so one mass stands for them only roughly.", "With so narrow a calculated gap, ε∞ and a light band's mass can be far off, and the polarons' values with them.", "The remaining notes are on the crystal's structure and ground state.", "At its size, the gap in r²SCAN+rVV10 is typically 20 to 40% too narrow, by our tests, and can be under half the real one."]}, "run_times": {"this_property": ["r²SCAN+rVV10 finite-difference Γ-point phonons with their ground state, 2 runs (7 atoms): 31 s (128 k-points) and 2.2 min (675 k-points) on 16 vCPUs (Intel Xeon).", "r²SCAN DFPT permittivity and Born charges with their ground state (7 atoms, 128 k-points, 432-point k-mesh for the density and further k-points of its own for the field's response): 57 s on 16 vCPUs (AMD EPYC).", "r²SCAN+rVV10 single point with band energies, 2 runs (7 atoms, 128 k-points): 9 s (bands at 1 k-point) and 13 s (bands at 56 k-points) on 4 vCPUs (Intel Xeon).", "r²SCAN+rVV10 single point with band energies (7 atoms, 128 k-points, bands at 393 k-points): 11 s on 16 vCPUs (Intel Xeon).", "Together these used 63 vCPU-minutes."]}}